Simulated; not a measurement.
{"film": "amorphous In–Ga oxide (In:Ga = 3:1)", "defect": "an oxygen vacancy", "method": "Plane-wave PAW DFT in VASP 6.6.1, with the potentials In_d, Ga_d_GW, Zn, O and H, at 450 eV, in a periodic amorphous cell of about 72 metal atoms, made self-consistent at the one k-point (¼, ¼, ¼). Each run begins with a rough one in PBEsol, which in a charged cell gives a BRMIX warning, as it starts from neutral atoms. Every run is a single point at a structure that r²SCAN relaxed in our DFT code, in a cell that a learned potential had quenched. A defect's structure is a minimum from a search about one site. It needn't be the lowest there, nor its charge the stable one. The cell has one defect for about 100 O, and a uniform background cancels any charge. Its O are matched to the perfect film's by the least movement, which also names any vacant site, and a distance from the defect is from the nearest of that site and its H. r²SCAN and LAK are meta-GGAs, and HSE06 is a screened hybrid. A quadrupole coupling, as NMR sees it, is C_Q = eQV_zz/h, where V_zz is the largest principal value in size of the electric field gradient at the nucleus, with the atoms at rest and no spin. η is that tensor's asymmetry, from 0 to 1, and near 1 the sign of C_Q means little. Q is 2.85783 for ²H, −25.58 for ¹⁷O, 772 for ¹¹⁵In, 107 for ⁷¹Ga and 122 for ⁶⁷Zn, in mb (Pyykkö, Mol. Phys. 116, 1328, 2018), the last good to 8%. The cores are frozen, so their polarisation is left out. The atoms described are any H, any hydroxyl's O, the nearest metal to any H on metal and, where electrons are trapped, the nearby metal or pair of metals whose spheres gain most s electrons in r²SCAN. Beside an H, those must also match the metals that hold the electrons in our DFT code. If that leaves no O or no metal, the most changed one is added, which is that within 4 Å whose 1s level the defect moves most, up or down. In, Ga and Zn count as bonded to O within 2.65, 2.35 and 2.5 Å, and to H within 2.45, 2.2 and 2.25, and H to O within 1.3.", "film's_making": "The film is modelled by 8 cubic, periodic and stoichiometric cells of 180 atoms, with no surface and no hydrogen of their own. A learned potential cooled each from a melt, at 10 K/ps from 1,900 to 700 K, at no pressure. r²SCAN relaxed the cells to zero pressure, though a cube keeps a shear stress of about 1 GPa, and aged them: it put a vacancy (neutral, and +2) or a proton at each O, or a hydride beside each metal atom, relaxed, undid that and relaxed again, and kept any form that was over 0.04 eV lower with no O–O or metal–metal bond. A wider search can still find lower ones. A sputtered or ALD film isn't made so, and its structure may differ.", "known_errors": "Against PySCF's r²SCAN with all electrons in 11 small molecules, the gradients at In, Ga and Zn were on average 10 to 12% too small with the usual potentials, and 2 to 4% with semicore ones, which free the next s and p shells. With either they were about 4% too small at O, and 3% too large at H. In four cells of amorphous InGaZnO₄, semicore potentials raised In's by 10%, Ga's by 9% and Zn's by 4%. No value here is corrected for that. In five defects' cells with the usual potentials, a cutoff of 600 eV or four k-points moved an element's in r²SCAN by under 1% on average. No larger cell was tried, and no second code has repeated a film.", "lab_check": "Against seven measured couplings of Zn, Ga and O in crystalline oxides and hydroxides, r²SCAN's median miss was 20%, which misses our bar of 15%, LAK's 20% and HSE06's 18%. r²SCAN's were 20 to 26% too small at three Ga, 43% at the one Zn, and up to 17% too large at three O. With semicore potentials, which we tried afterwards, its median miss was 18%. We found none at In or H, or in a film.", "series": "Quadrupole couplings: oxygen vacancies in amorphous In–Ga oxide (In:Ga = 3:1)", "cell": {"name": "cell 6, site 169", "atoms_with_no_defect": "In54 Ga18 O108", "side_Å": 13.28, "film's_density_g/cm³": 6.51}, "charge": "0", "metals_about_the_vacant_site_in_the_perfect_film": "In3", "atoms_within_4_Å_of_the_defect_or_described_below,_by_their_numbers_in_this_cell,_xyz_in_Å": "the vacant site: 0.00 0.00 0.00; In 1: -0.26 0.83 1.30; In 15: 2.20 -0.32 0.11; In 7: -1.51 -1.83 -0.99; O 177: 1.90 -0.28 -1.97; In 12: 0.25 0.85 -2.64; O 131: 1.57 -2.26 0.98; Ga 54: 0.03 -2.15 2.07; O 141: -1.49 -2.42 1.04; O 155: -2.27 1.27 1.57; O 134: 0.09 -0.57 3.02; O 78: 0.36 -2.75 -1.46; O 167: -1.24 -0.77 -2.84; O 126: 0.60 2.83 1.40; O 175: 2.80 1.73 0.06; O 111: -1.54 1.94 -2.27; O 161: -3.36 -0.51 -0.63; O 146: 1.05 2.72 -1.94; Ga 65: 1.66 3.20 -0.19; O 137: 3.05 -0.11 2.15; Ga 56: 1.45 -3.64 -0.29", "about_this_form": ["In r²SCAN this form's highest filled level lies 0.3 to 0.7 eV under the conduction edge. "], "nuclei": [{"nucleus": "¹⁷O of atom 134", "is": "the most changed O within 4 Å", "neighbours_(and_how_many_O_each_metal_has)": "Ga at 1.85 Å (4 O), In at 2.16 Å (5 O), In at 2.24 Å (3 O)", "from_the_defect_Å": 3.08, "in_the_perfect_film": "Ga at 1.85 Å (4 O), In at 2.10 Å (5 O), In at 2.19 Å (5 O), In at 2.64 Å (6 O)", "moved_from_there_Å": 0.11, "in_the_perfect_film_in_r²SCAN": {"C_Q_MHz": 2.99, "η": 0.09}, "C_Q_MHz": {"r²SCAN": 3.22, "LAK": 3.0, "HSE06": 3.33}, "η": {"r²SCAN": 0.43, "LAK": 0.4, "HSE06": 0.47}}, {"nucleus": "¹¹⁵In of atom 1", "is": "a metal with a share of the trapped electrons", "neighbours": "O at 2.08, 2.18 and 2.24 Å; nearest metal In at 2.97 Å", "from_the_defect_Å": 1.56, "in_the_perfect_film": "O at 2.05, 2.09, 2.10, 2.14 and 2.46 Å; nearest metal Ga at 3.23 Å", "moved_from_there_Å": 0.59, "s_electrons_gained_in_r²SCAN": 0.2, "in_the_perfect_film_in_r²SCAN": {"C_Q_MHz": -97, "η": 0.92}, "C_Q_MHz": {"r²SCAN": -290, "LAK": -303, "HSE06": -307}, "η": {"r²SCAN": 0.45, "LAK": 0.39, "HSE06": 0.46}}], "other_atoms_within_4_Å": {"columns": "the atom (and its neighbours), its distance from the defect in Å, C_Q in MHz in the perfect film in r²SCAN, the same here in r²SCAN, LAK and HSE06, and η here in r²SCAN", "rows": ["In 15 (5 O, was 6 O) 2.23 -109 -104 -99 -110 0.80", "In 7 (5 O, was 6 O) 2.57 -170 242 238 257 0.60", "O 177 (In3) 2.75 4.61 5.34 4.91 5.61 0.27", "In 12 (5 O) 2.79 258 199 196 208 0.83", "O 131 (In2Ga2) 2.92 3.28 3.29 3.18 3.40 0.35", "Ga 54 (4 O) 2.99 -6.0 8.0 7.9 8.3 0.35", "O 141 (In2Ga) 3.03 4.39 4.72 4.32 5.00 0.40", "O 155 (In3) 3.04 4.76 4.63 4.31 4.90 0.24", "O 78 (In2Ga) 3.13 6.24 6.24 5.83 6.49 0.14", "O 167 (In4) 3.19 3.39 3.80 3.62 3.94 0.44", "O 126 (InGa2) 3.21 5.56 5.10 4.79 5.29 0.38", "O 175 (In3Ga) 3.29 -1.63 -1.53 -1.51 -1.54 0.43", "O 111 (In3) 3.36 4.60 4.61 4.16 4.94 0.38", "O 161 (In4) 3.45 -1.75 -1.33 -1.16 -1.45 0.81", "O 146 (In3Ga) 3.50 1.93 2.01 1.96 2.02 0.77", "Ga 65 (5 O) 3.61 21.2 22.5 22.7 23.3 0.78", "O 137 (In4) 3.74 2.41 2.49 2.26 2.70 0.08", "Ga 56 (4 O) 3.92 11.8 11.4 11.3 11.7 0.68"]}, "run_times": ["r²SCAN ground state, with core levels and field gradients, in VASP, 2 runs (179 to 180 atoms): 853 to 1,011 s each on 16 vCPUs (AMD EPYC, Intel Xeon).", "LAK ground state, with core levels and field gradients, in VASP (179 atoms): 1,138 s on 16 vCPUs (AMD EPYC).", "HSE06 ground state, with core levels and field gradients, in VASP (179 atoms): 2,649 s on 16 vCPUs (Intel Xeon)."]}